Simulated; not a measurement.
{"material": "amorphous Sb₂₈Si₂₀Te₃₀Se₂₂", "nominal_atomic_percent": {"Sb": 28.0, "Se": 22.0, "Si": 20.0, "Te": 30.0}, "how_its_cells_were_made": "A learned potential (a NEP) cooled 6 melts of about 100 atoms (starting temperature 1200 K) at 0.7 K/ps, under 0.3 GPa, and another, PET-MAD, annealed them. VASP, in r²SCAN+rVV10 without spin, then relaxed each glass's atoms and volume at 0 K. The melts were cooled under a load, which was chosen to bring six trial glasses near their measured densities. So fast a quench leaves more disorder than a real glass has, and the composition may really crystallise or unmix.", "cell": "Number 2 of 6. One cell's values scatter about the glass's.", "atoms_in_the_cell": {"Sb": 28, "Se": 22, "Si": 20, "Te": 30}, "structure": {"method": "A learned potential's quench, last relaxed in r²SCAN+rVV10 by our DFT code.", "cubic_cell_side_angstrom": 14.849, "positions_angstrom": {"Sb": [[3.71, 0.05, 13.03], [4.41, 3.93, 7.67], [11.71, 1.35, 14.58], [1.0, 1.82, 5.35], [1.89, 1.07, 11.04], [5.79, 14.52, 4.04], [1.96, 8.72, 6.08], [3.05, 2.34, 14.63], [12.47, 5.23, 13.74], [6.9, 10.96, 10.98], [0.6, 3.75, 13.97], [9.88, 4.16, 4.58], [3.21, 14.5, 8.86], [9.48, 13.84, 5.32], [0.09, 5.68, 2.64], [14.33, 14.47, 11.8], [2.47, 4.88, 4.53], [9.41, 13.56, 1.62], [9.89, 6.36, 2.54], [10.08, 0.97, 3.23], [12.48, 3.94, 7.69], [1.02, 12.99, 7.8], [1.3, 7.4, 11.53], [11.24, 7.44, 12.28], [3.53, 1.39, 6.58], [12.4, 13.1, 5.18], [12.78, 11.59, 2.68], [0.06, 2.39, 8.01]], "Se": [[6.6, 12.77, 7.39], [12.67, 11.81, 9.6], [4.77, 2.94, 10.11], [7.83, 7.49, 12.69], [10.26, 6.35, 10.11], [6.2, 8.89, 7.53], [6.81, 3.67, 13.0], [9.71, 10.61, 11.67], [6.95, 11.13, 3.93], [7.1, 1.5, 7.48], [7.0, 1.32, 0.49], [9.68, 13.61, 9.39], [5.58, 4.6, 1.57], [4.39, 11.14, 9.86], [0.92, 11.19, 11.0], [8.65, 2.89, 10.28], [6.23, 12.59, 14.84], [6.5, 5.93, 9.88], [14.82, 14.62, 14.54], [6.45, 14.66, 10.83], [6.78, 2.11, 4.13], [4.39, 6.14, 13.18]], "Si": [[4.92, 4.14, 14.23], [1.53, 11.33, 13.25], [10.41, 11.45, 9.74], [6.4, 5.75, 12.15], [2.36, 5.37, 8.58], [6.72, 1.79, 9.72], [1.88, 13.44, 14.26], [7.22, 9.25, 2.62], [7.46, 13.05, 9.52], [8.23, 7.36, 10.4], [6.88, 14.15, 1.62], [7.79, 9.33, 9.15], [13.61, 9.6, 4.2], [4.49, 11.19, 0.56], [9.08, 11.88, 3.71], [5.2, 10.96, 7.79], [10.56, 10.26, 2.96], [5.76, 2.4, 2.11], [13.56, 10.57, 11.26], [8.83, 2.94, 8.0]], "Te": [[12.66, 1.92, 11.99], [12.81, 0.63, 3.73], [4.14, 7.06, 5.11], [1.72, 6.09, 0.37], [0.86, 13.87, 5.1], [14.32, 3.04, 1.59], [1.0, 8.77, 3.37], [8.7, 5.23, 6.95], [13.73, 14.76, 8.6], [0.7, 5.66, 6.64], [10.86, 1.73, 7.21], [9.15, 9.53, 0.96], [3.66, 1.04, 2.44], [12.63, 11.04, 13.53], [12.57, 7.11, 0.93], [4.99, 8.93, 1.57], [10.17, 3.77, 14.49], [9.96, 14.11, 13.72], [2.57, 12.37, 1.65], [3.52, 11.23, 5.94], [0.02, 9.71, 14.48], [11.3, 8.22, 4.38], [1.0, 4.71, 10.62], [12.58, 4.79, 4.99], [3.01, 7.75, 9.29], [13.48, 8.1, 10.52], [7.61, 7.24, 4.08], [3.78, 10.23, 13.18], [9.83, 9.98, 7.8], [13.81, 10.05, 6.58]]}}, "density": {"method": "The volume that VASP's r²SCAN+rVV10 gave after the learned potential's quench.", "known_error": "It was about 4% under the measured density in 32 chalcogenide glasses and films.", "g_per_cm3": 4.84}, "thermal_conductivity": {"method": "Calculated by the harmonic theory of Allen and Feldman, in r²SCAN+rVV10 without spin, by our plane-wave PAW DFT code. That relaxed the cell's atoms again at its volume, to 0.003 eV/Å, and found its force constants by perturbation theory, at 300 eV and Γ. They were interpolated to 4×4×4 wavevectors, with the long-ranged forces of the Born charges. A mode's diffusivity sums its couplings to the others by the heat flux, and we gave that sum's delta function a Gaussian's standard deviation of 0.38 meV, which is four spacings of the lower half of the modes. The modes have Bose–Einstein statistics, and the structure is frozen at every temperature. Anharmonicity, the long free paths of sound waves, any electrons' heat and a film's interfaces are left out.", "known_error": "It usually reads low, and it failed its check on changes. For about 35 chalcogenide glasses and films at room temperature, it gave a median of about 0.75 of the measured value, and 0.6 to 1.15 for eight in ten. Most bulk selenides read about 0.7, as did Ge₂Sb₂Te₅, the best-measured film, while one laboratory's films and two Te-rich glasses mostly read high. It followed the changes among bulk Ge–Ga–Se glasses, but among like tellurides it did worse than assuming none. Other temperatures are unchecked, and many such glasses soften or crystallise below 600 K.", "at_300_k_w_per_m_k": 0.123, "along_x_y_and_z_at_300_k_w_per_m_k": [0.135, 0.135, 0.0986], "by_temperature_w_per_m_k": {"100 K": 0.113, "150 K": 0.118, "200 K": 0.121, "250 K": 0.122, "300 K": 0.123, "400 K": 0.124, "500 K": 0.124, "600 K": 0.124}}, "dielectric_response": {"method": "Perturbation theory in r²SCAN+rVV10 by our DFT code, on one shifted k-point, with the ions' part from the harmonic modes at Γ. One soft mode can dominate that part in a cell.", "known_error": "These weren't checked against measurements, and defect levels in a quenched cell's gap can inflate them. In 99 chalcogenide cells the electronic constant was a median 6% above that of a method in VASP, and the static one 9%. In this cell, the program warned that the k-points may be too few for this response.", "electronic_dielectric_constant": 11.4, "static_dielectric_constant": 18.4, "mean_born_charges_e": {"Sb": 1.33, "Se": -1.76, "Si": 2.03, "Te": -1.3}}, "run_times": ["r²SCAN+rVV10 relaxation, perturbation theory with a field and Allen–Feldman sums in our DFT code (100 atoms): 1,063 s on 16 vCPUs (AMD EPYC)."]}